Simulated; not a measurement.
{"formula": "Mg3Sb2", "space_group": "P-3m1", "property": "relaxed structure and ground state", "method": {"name": "PBEsol", "program": "VASP 6.6.1", "in_general": "The crystal is relaxed with density functional theory in VASP, a plane-wave PAW code, using PBEsol, a GGA functional, with spin. DFT starts from a learned potential's guess (PET-MAD or PET-OMat) where that lies near the starting structure, and from the starting structure too where the guess goes far. A few collinear magnetic orders are tried wherever a moment survives, and the relaxation keeps the starting symmetry unless such an order lowers it. All this is at 0 K, for perfectly ordered crystals, without zero-point energy, spin–orbit coupling, a Hubbard U or long-range dispersion forces. VASP gives the energies, forces and stresses, and our own optimiser moves the atoms and the cell, with the stress corrected for the finite cutoff."}, "structure": {"cell": {"a": 4.548, "c": 7.187}, "sites": [["Mg", "1a", 0, 0, 0], ["Mg", "2d", "1/3", "2/3", 0.3679], ["Sb", "2d", "1/3", "2/3", 0.7758]], "relaxed_in": "PBEsol", "starting_structure": "a measured one from the Crystallography Open Database", "before_relaxation": {"space_group": "P-3m1", "cell": {"a": 4.573, "c": 7.229}, "sites": [["Mg", "1a", 0, 0, 0], ["Mg", "2d", "1/3", "2/3", 0.37], ["Sb", "2d", "1/3", "2/3", 0.765]]}}, "values": {"volume_Å3_per_atom": 25.75, "density_g_per_cm3": 4.08, "formation_energy_eV_per_atom": -0.378, "band_gap_eV": 0.12, "least_direct_gap_eV": 1.11, "magnetic_order": "none"}, "measured": ["Measured at an unlisted temperature: a = 4.573 Å and c = 7.229 Å (Zeitschrift für Physikalische Chemie, Abteilung B: Chemie der Elementarprozesse, Aufbau der Materie 21, 138, 1933; COD 1539534). Cells that old were often given in kX units, and so may be 0.2% too short. The relaxed volume is 1.7% smaller. In the measured cell, the relaxed fractional coordinates put every atom within 0.08 Å of its measured place."], "notes_on_the_results": {"notes": ["Relaxed Mg₃Sb₂: space group P-3m1, 5 atoms in the primitive cell, 25.75 Å³ per atom, 4.08 g/cm³", "Neighbours: Mg1 has 6 Sb at 3.08 Å [octahedron, angles 85 to 95°]. Mg2 has 4 Sb (3 at 2.82 and 1 at 2.93 Å) and 3 Mg at 3.24 Å. Sb has 7 Mg (3 at 2.82, 1 at 2.93 and 3 at 3.08 Å).", "Formation energy: −0.378 eV per atom, from hcp Mg (space group P6_3/mmc) and rhombohedral Sb (space group R-3m).", "Magnetism: no moments survive from a start with parallel spins.", "Band gap (PBEsol): 0.12 eV, indirect, from Γ to a point near k = (0.42, 0, 0.34). The least direct gap is 1.11 eV, at Γ. Here k is in the reciprocal axes of the conventional cell."]}, "run_times": {"this_calculation": ["VASP, PBEsol single point, 2 runs (5 atoms): 16 s (240 k-points) and 26 s (48 k-points, spin-polarised, light settings) on 16 vCPUs.", "The learned potential PET-OMat, finite-difference Hessian to precondition DFT's relaxation, 2 runs (5 atoms): 11 to 13 s each on 4 vCPUs (Intel Xeon).", "VASP, PBEsol relaxation, 2 runs (5 atoms, 3 steps): 37 s (100 k-points) and 73 s (240 k-points) on 16 vCPUs.", "VASP, PBEsol single point with band energies (5 atoms, 240 k-points, bands at 165 k-points): 54 s on 16 vCPUs (AMD EPYC).", "Together these used 57 vCPU-minutes."]}}